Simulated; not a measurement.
{"formula": "WB4", "space_group": "P6_3/mmc", "property": "relaxed structure and ground state", "method": {"name": "revPBE+D3", "program": "dft", "in_general": "The crystal is relaxed with density functional theory in a plane-wave PAW code, using revPBE+D3, with spin. That is revPBE, a GGA functional, with the D3(BJ) correction for dispersion forces. DFT starts from a learned potential's guess (PET-MAD or PET-OMat) where that lies near the starting structure, and from the starting structure too where the guess goes far. A few collinear magnetic orders are tried wherever a moment survives, and the relaxation keeps the starting symmetry unless such an order lowers it. All this is at 0 K, for perfectly ordered crystals, without zero-point energy, spin–orbit coupling or a Hubbard U.", "caveats": ["Two compounds called WB₄ have this group. This is the stoichiometric one, made under high pressure, and a model of the usual one, which is about WB₄.₂, is calculated apart."]}, "values": {"volume_Å3_per_atom": 8.04, "density_g_per_cm3": 9.38, "formation_energy_eV_per_atom": -0.309, "band_gap_eV": 0.0, "magnetic_order": "none"}, "structure": {"cell": {"a": 2.915, "c": 10.926}, "sites": [["W", "2c", "1/3", "2/3", 0.25], ["B", "4f", "1/3", "2/3", 0.0453], ["B", "4f", "1/3", "2/3", 0.6109]], "relaxed_in": "revPBE+D3", "starting_structure": "a calculated one from the Open Quantum Materials Database", "before_relaxation": {"space_group": "P6_3/mmc", "cell": {"a": 2.951, "c": 10.999}, "sites": [["W", "2c", "1/3", "2/3", 0.25], ["B", "4f", "1/3", "2/3", 0.0454], ["B", "4f", "1/3", "2/3", 0.6109]]}}, "notes_on_the_results": {"notes": ["Relaxed WB₄: space group P6_3/mmc, 10 atoms in the primitive cell, 8.04 Å³ per atom, 9.38 g/cm³", "Neighbours: W has 8 B (2 at 2.24 and 6 at 2.27 Å) and 6 W at 2.91 Å. B1 has 7 B (1 at 1.71, 3 at 1.83 and 3 at 1.95 Å) and 1 W at 2.24 Å. B2 has 4 B (1 at 1.71 and 3 at 1.83 Å) and 3 W at 2.27 Å.", "Formation energy: −0.309 eV per atom, from bcc W (space group Im-3m) and α-rhombohedral B (space group R-3m).", "Magnetism: no moments survive from a start with parallel spins.", "Band gap (revPBE+D3): none, so it is a metal. Its electrons could fill whole bands, but these overlap the next by at least 0.89 eV. The density of states at the Fermi level, averaged over about 0.1 eV, is 0.10 per eV per atom."]}, "run_times": {"this_calculation": ["The learned potential PET-MAD, first guess at the structure, which DFT may not use (10 atoms): 15 s on 4 vCPUs (AMD EPYC).", "revPBE+D3 single point, 4 runs (10 atoms): from 4 s (576 k-points, light settings) to 9 s (1,445 k-points) on 4 vCPUs (AMD EPYC), summing to 24 s.", "revPBE+D3 relaxation (10 atoms, 676 k-points, 7 steps): 9 s on 4 vCPUs (Intel Xeon).", "revPBE+D3 single point with band energies (10 atoms, 784 k-points, bands at 216 k-points): 9 s on 4 vCPUs (AMD EPYC).", "s-dftd3, D3 dispersion energies at several volumes (10 atoms): 1 s on 4 vCPUs (Intel Xeon).", "Together these used 3.9 vCPU-minutes."]}}